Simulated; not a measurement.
{"formula": "ScVCo2Sb2", "space_group": "Pmn2_1", "property": "spin–orbit splittings at the band edges", "method": {"name": "r²SCAN with spin–orbit coupling", "program": "dft", "known_error": "In our tests on 11 semiconductors with no atom heavier than tellurium, r²SCAN's split-off energies were typically 5% under the measured ones (in Carrier and Wei, arXiv:cond-mat/0403409), while its gaps are usually too narrow, and its spin splittings have had only one test against measurement (Sakano et al., arXiv:1205.3005)."}, "notes": ["The bands, and so the gap, were made self-consistent with spin–orbit coupling, with no atom moved.", "Coordinates of k are in the reciprocal axes of the conventional cell."], "caution": "The crystal's structure or ground state is in some doubt; see the notes after the results.", "values": {"r²SCAN_gap_without_the_coupling_eV": 0.76, "r²SCAN_gap_with_the_coupling_eV": 0.75, "valence_top_at": "Γ", "conduction_bottom_at": "near k = (0.48, 0, 0)", "valence_spin_splitting_meV": 0, "valence_spin_splitting_coefficient_α_eV_Å": 0.11, "conduction_spin_splitting_meV": 12, "conduction_spin_splitting_coefficient_α_eV_Å": 0.19}, "structure": {"cell": {"a": 4.186, "b": 8.305, "c": 5.901}, "sites": [["Sc", "2a", 0, 0.1247, 0], ["V", "2a", 0, 0.6245, 0.0271], ["Co", "2a", 0, 0.3886, 0.2783], ["Co", "2a", 0, 0.8507, 0.2396], ["Sb", "2a", 0, 0.1278, 0.4988], ["Sb", "2a", 0, 0.6227, 0.5309]], "relaxed_in": "r²SCAN", "starting_structure": "a calculated one from the Open Quantum Materials Database"}, "ground_state": {"method": "r²SCAN", "program": "dft", "energy_above_hull_meV_per_atom": 0, "magnetic_order": "none"}, "notes_on_the_results": {"notes": ["Without the coupling, neither edge is a threefold level that lies clear of the other bands, so no split-off energy is given.", "Spins at the valence edge: the band's two branches lie within 1 meV of each other. Near Γ they part by 2αk, with a linear coefficient α of 0.11 eV Å along [1 0 0] and next to nothing across it. The spins keep mostly to one axis, along [0 1 0]. Their component along it makes up 100% of their squared length, with each direction of k weighted by its splitting squared. Rashba's pattern makes up 48% of the spins' squared length, with the same weights.", "Spins at the conduction edge: the band's two branches lie 12 meV apart. The edge lies 0.031 Å⁻¹ from the zone-boundary point k = (0.5, 0, 0), where time reversal makes them meet, and 2.8 meV lower than the band there. Near that point they part by 2αk, with a linear coefficient α of 0.19 eV Å along [1 0 0] and next to nothing across it. The spins keep mostly to one axis, along [0 1 0]. Their component along it makes up 100% of their squared length, with each direction of k weighted by its splitting squared. Rashba's pattern makes up 50% of the spins' squared length, with the same weights.", "The remaining notes are on the crystal's structure and ground state.", "Without spin–orbit coupling, a narrow gap in r²SCAN of a compound of Sb, Te, Hg or Tl can be too wide as well as too narrow."]}, "run_times": {"this_property": ["r²SCAN+SOC single point with band energies (12 atoms, 80 k-points, with a search for the band edges over many further k-points): 1.8 min on 16 vCPUs (AMD EPYC)."]}}